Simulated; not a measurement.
{"formula": "Y4MgCr3O12", "space_group": "P-1", "property": "a calculation that gave no result", "of": {"calculation": "magnetocrystalline anisotropy", "settings": {"functional": "r2SCAN", "self-consistent": false}}, "method": {"name": "magnetocrystalline anisotropy, for the crystal as relaxed in r²SCAN+U (U = 1 eV on Cr)", "program": "dft"}, "notes": ["The remaining notes are on the crystal's structure and ground state.", "In our tests on oxides, the gap in r²SCAN with a U missed measured ones by 0.5 eV on average, and was about as often too wide as too narrow.", "r²SCAN+U can choose the wrong magnetic order, or give one to a crystal that really has none."], "structure": {"cell": {"a": 5.24, "b": 5.526, "c": 7.577, "alpha": 90.12, "beta": 90.12, "gamma": 90.16}, "sites": [["Y", "2i", 0.0182, 0.43, 0.749], ["Y", "2i", 0.4871, 0.9353, 0.7478], ["Mg", "1a", 0, 0, 0], ["Cr", "1b", 0, 0, 0.5], ["Cr", "1e", 0.5, 0.5, 0], ["Cr", "1h", 0.5, 0.5, 0.5], ["O", "2i", 0.1045, 0.9627, 0.253], ["O", "2i", 0.1939, 0.6968, 0.5553], ["O", "2i", 0.2066, 0.6843, 0.9479], ["O", "2i", 0.3083, 0.1983, 0.5537], ["O", "2i", 0.3197, 0.209, 0.9453], ["O", "2i", 0.3925, 0.4625, 0.2487]], "relaxed_in": "r²SCAN+U (U = 1 eV on Cr)", "starting_structure": "a guess, made by putting other elements into another crystal's structure, and relaxing or resizing it with learned potentials"}, "ground_state": {"method": "r²SCAN+U", "program": "dft", "energy_above_hull_meV_per_atom": 5, "magnetic_order": "ferrimagnetic"}, "notes_on_the_results": {"notes": ["The anisotropy is not settled, since the spins' response to spin–orbit coupling comes out unstable. An unstable response may be the method's fault, or the calculated collinear order may be no minimum."]}, "run_times": {"this_calculation": ["r²SCAN single point with force-theorem magnetic anisotropy, stopped by an error, 3 runs (20 atoms, 75 k-points, spin-polarised): 54 s to 2.4 min each on 16 vCPUs (AMD EPYC), summing to 4.7 min."]}}